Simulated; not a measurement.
{"formula": "Ba2In3Al5", "space_group": "P-4m2", "property": "plasma frequency and Fermi velocity", "method": {"name": "r²SCAN", "program": "The DFT code and BoltzTraP2 26.3.1", "known_error": "In our tests on 28 metals, its plasma frequencies missed the measured ones by 13% in the median and were mostly too high, most of all in the magnets Fe and FeSn, at 1.7 and 2.6 times the measured."}, "notes": ["BoltzTraP2 interpolated the bands from 9338 irreducible k-points. The sums over the Fermi surface are at 300 K, without spin–orbit coupling. The plasma frequency is Drude's, unscreened. All electrons are taken to have one mean free path λ, which isn't calculated. Correlations that make electrons heavier are left out."], "caution": "Some of these results are doubtful; see the notes after them.", "structure": {"cell": {"a": 4.722, "c": 11.643}, "sites": [["Ba", "2g", 0, 0.5, 0.2609], ["In", "1a", 0, 0, 0], ["In", "2g", 0, 0.5, 0.8566], ["Al", "1b", 0.5, 0.5, 0], ["Al", "1c", 0.5, 0.5, 0.5], ["Al", "1d", 0, 0, 0.5], ["Al", "2g", 0, 0.5, 0.6191]], "relaxed_in": "r²SCAN", "starting_structure": "a calculated one from the Alexandria database"}, "values": {"plasma_frequency_eV": 3.52, "rms_fermi_velocity_1e5_m_per_s": 7.36, "resistivity_times_mean_free_path_1e-16_ohm_m2": 31.5, "lowest_plasma_frequency_eV": 1.51, "highest_plasma_frequency_eV": 4.18, "resistivity_times_mean_free_path_along_best_axis_1e-16_ohm_m2": 22.9, "resistivity_times_mean_free_path_along_worst_axis_1e-16_ohm_m2": 131}, "ground_state": {"method": "r²SCAN", "program": "dft", "energy_above_hull_meV_per_atom": 22, "magnetic_order": "none"}, "notes_on_the_results": {"notes": ["The plasma frequency is 4.18 eV in the ab plane and 1.51 along c, with a root mean square of 3.52. On their own k-mesh, these sums have 0.23 states per eV and atom at the Fermi level.", "The resistivity times λ is 22.9 × 10⁻¹⁶ Ω m² in the ab plane and 131 along c, with a harmonic mean of 31.5.", "These figures aren't quite converged: between the two densest k-meshes that were used, the lowest, the middle and the highest plasma frequency differ by 0.00, 0.17 and 0.17 eV, and their root mean square by 4%."]}, "run_times": {"this_property": ["r²SCAN single point with band energies (10 atoms, 196 k-points, bands at 40 k-points): 17 s on 4 vCPUs (AMD EPYC).", "r²SCAN single point with band energies, 16 runs (10 atoms, 196 k-points): from 7 s (bands at 92 k-points) to 66 s (bands at 2,334 k-points) on 16 vCPUs (AMD EPYC), summing to 9.2 min.", "BoltzTraP2, band interpolation and Boltzmann transport, 5 runs (10 atoms, 5 bands): from 4 s (40 irreducible k-points) to 17 s (1,260 irreducible k-points) on 4 vCPUs (AMD EPYC), summing to 37 s.", "BoltzTraP2, band interpolation and Boltzmann transport, 2 runs (10 atoms, 5 bands): 60 s (3,458 irreducible k-points) and 6.1 min (9,338 irreducible k-points) on 32 vCPUs.", "Together these used 6.3 vCPU-hours."]}}